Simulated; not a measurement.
{"material": "Rh(001) on YVO₄(100) (zircon structure)", "family": "metal films on oxides and halides", "design": {"metal": "Rh(001)", "substrate": "YVO4(100)"}, "interface": "Rh(001) on YVO₄(100) (zircon structure)", "metal_structure": "fcc", "model": "A clean film on a clean face, at 0 K. It is strained to a common cell with at least six of its atoms to a layer, and never to a smaller one or a multiple of that, even where the two lattices match, so it usually meets the face at many different sites. The work of adhesion is the work to part them, or twice the metal's surface energy if that is less. The contact angle follows from it by the Young–Dupré equation.", "method": "r²SCAN+rVV10 with PAW at 450 eV, in the DFT code. The learned potential PET-MAD searched for the face's reconstruction and the film's placing, and DFT relaxed the lowest that it found, with the ceramic's lower half held and the film's outer layers rigid. There is no dipole correction. Each material's crystal and surface energy, and an insulator's band edges, were calculated once beforehand, and aren't among this design's timed runs.", "check_against_measurements": {"summary": "The work of adhesion was compared with published wetting, mostly read at second hand (Harding 1970, Ogino 1973, Li 1992, Gladkikh 2015, and others). Nearly all is of liquid drops, whose works were divided by 0.78, the median ratio of the liquids' measured tensions to the calculated surface energies. On 46 pairs, changes were 0.73 J/m² off, against 0.84 for predicting none, but changes of substrate alone were no better than predicting none, and Fe, Co and Ni on silica came out about 1 J/m² too low. So the least change is supported only for a change of metal. A single contact angle, fitted to all pairs, does better, at 0.60. Pairs that reacted in the laboratory were left out, though some are allowed here, such as Ti on MgO. The angle was not scored, and the height and the barrier are unchecked. Three pairs that were found later, on Y₂O₃ and BaTiO₃, were missed by 0.4 to 0.6 J/m², and leave those figures nearly as they are. Only 16 of the listed crystals were compared, so the rest are unchecked, as are films of Sb, Bi and compounds.", "properties": {"work of adhesion": {"bar": "missed, with an error in a change of 0.73 J/m² where at most 0.45 was allowed, and 73% of signs right where 80% were needed", "least_change_taken_as_resolved": "0.8 J/m²"}}, "failed": {"a work of adhesion's change between two substrates": "an error in a change of 0.68 J/m², against a bar of 0.45 and 0.60 for predicting no change"}}, "warnings": ["A barrier below about 1 eV may be no barrier at all, since r²SCAN's Fermi level stops near its own conduction edge, which lies up to 0.8 eV below HSE06's.", "There is no Hubbard U, and no spin unless the metal is a magnet, so electrons that pass to the oxide's cations are poorly described."], "work_of_adhesion_J_per_m2": 1.22, "work_to_part_J_per_m2": 1.22, "work_to_part_before_sides_relax_J_per_m2": 1.56, "work_to_part_by_PET_MAD_J_per_m2": 0.73, "given_back_as_sides_relax_J_per_m2": {"film": 0.05, "ceramic": 0.29}, "contact_angle_degrees": 127, "metal_surface_energy_J_per_m2": 3.08, "ceramic_surface_energy_mean_of_both_faces_J_per_m2": 0.79, "first_layer_above_highest_ceramic_atom_angstrom": 1.57, "first_layer_to_nearest_ceramic_atom": {"Rh–O": {"least_angstrom": 2.01, "mean_angstrom": 2.45, "film_atoms": 18, "film_atoms_near_the_least": 11, "near_means_within_angstrom": 0.35}, "Rh–Y": {"least_angstrom": 3.02, "mean_angstrom": 3.57, "film_atoms": 18, "film_atoms_near_the_least": 9, "near_means_within_angstrom": 0.35}, "Rh–V": {"least_angstrom": 2.83, "mean_angstrom": 3.46, "film_atoms": 18, "film_atoms_near_the_least": 6, "near_means_within_angstrom": 0.35}}, "in_the_top_angstrom_of_a_cell_of_the_bare_face": "2 O", "area_angstrom2": 133.7, "film_principal_strains": [0.0595, -0.0231], "angle_as_laid_between_film_shortest_in_plane_bond_and_face_shortest_repeat_degrees": 25.9, "k_mesh": [4, 1, 1], "electron_barrier_with_HSE06_edges_eV": 0.66, "ceramic_HSE06_gap_on_its_mesh_eV": 4.5, "barrier_range_over_the_middle_atoms_eV": 0.28, "barrier_definition": "The bulk's HSE06 conduction edge, lined up on the electrostatic potential at the slab's middle atoms, less the slab's r²SCAN+rVV10 Fermi level. The range is the span of those atoms' line-ups. That span is between single sites of a thin, relaxed slab, and isn't the mean's error. In 173 test designs the innermost atoms alone moved the mean by at most about 0.25 eV.", "bulk_HSE06_and_r2SCAN_edges_seconds_on_16_CPUs": 278, "crystals": ["YVO₄ is indexed in I41/amd, with a = 7.105 Å, c = 6.272 Å, as DFT relaxed it. It started from the Crystallography Open Database's entry 9009764, which PET-MAD relaxed first."], "structure_relaxed_by_PET_MAD": {"cell_angstrom": [[6.272, 0.0, 0.0], [0.0, 21.314, 0.0], [0.0, 0.0, 28.028]], "elements": ["O", "O", "O", "O", "O", "O", "Y", "Y", "Y", "Y", "Y", "Y", "V", "V", "V", "O", "O", "O", "V", "V", "V", "O", "O", "O", "O", "O", "O", "O", "O", "O", "O", "O", "O", "O", "O", "O", "O", "O", "O", "O", "O", "O", "Y", "Y", "Y", "Y", "Y", "Y", "V", "V", "V", "V", "V", "V", "O", "O", "O", "O", "O", "O", "O", "O", "O", "O", "O", "O", "O", "O", "O", "O", "O", "O", "O", "O", "O", "O", "O", "O", "Y", "Y", "Y", "Y", "Y", "Y", "V", "V", "V", "V", "V", "V", "O", "O", "O", "O", "O", "O", "O", "O", "O", "O", "O", "O", "O", "O", "O", "O", "O", "O", "Rh", "Rh", "Rh", "Rh", "Rh", "Rh", "Rh", "Rh", "Rh", "Rh", "Rh", "Rh", "Rh", "Rh", "Rh", "Rh", "Rh", "Rh", "Rh", "Rh", "Rh", "Rh", "Rh", "Rh", "Rh", "Rh", "Rh", "Rh", "Rh", "Rh", "Rh", "Rh", "Rh", "Rh", "Rh", "Rh", "Rh", "Rh", "Rh", "Rh", "Rh", "Rh", "Rh", "Rh", "Rh", "Rh", "Rh", "Rh", "Rh", "Rh", "Rh", "Rh", "Rh", "Rh", "Rh", "Rh", "Rh", "Rh", "Rh", "Rh", "Rh", "Rh", "Rh", "Rh", "Rh", "Rh", "Rh", "Rh", "Rh", "Rh", "Rh", "Rh"], "positions_angstrom": [[4.305, 0.005, 5.5], [4.305, 7.109, 5.5], [4.305, 14.214, 5.5], [3.535, 3.553, 5.5], [3.535, 10.658, 5.5], [3.535, 17.762, 5.5], [1.607, 3.552, 6.821], [1.607, 10.657, 6.821], [1.607, 17.761, 6.821], [6.233, 0.001, 6.82], [6.233, 7.105, 6.82], [6.233, 14.21, 6.82], [3.151, 0.001, 6.69], [3.151, 7.105, 6.69], [3.151, 14.21, 6.69], [2.008, 5.805, 6.63], [2.008, 12.909, 6.63], [2.008, 20.014, 6.63], [4.69, 3.554, 6.689], [4.69, 10.659, 6.689], [4.69, 17.763, 6.689], [2.007, 1.301, 6.636], [2.007, 8.405, 6.636], [2.007, 15.51, 6.636], [5.834, 2.254, 6.631], [5.834, 9.358, 6.631], [5.834, 16.463, 6.631], [5.833, 4.854, 6.63], [5.833, 11.959, 6.63], [5.833, 19.064, 6.63], [4.208, 21.311, 8.069], [4.208, 7.101, 8.069], [4.208, 14.206, 8.069], [3.634, 3.553, 8.068], [3.634, 10.658, 8.068], [3.634, 17.763, 8.068], [0.472, 21.313, 9.008], [0.472, 7.104, 9.008], [0.472, 14.209, 9.008], [1.096, 3.552, 9.008], [1.096, 10.657, 9.008], [1.096, 17.762, 9.008], [4.704, 0.0, 10.316], [4.704, 7.105, 10.316], [4.704, 14.209, 10.316], [3.136, 3.552, 10.316], [3.136, 10.657, 10.316], [3.136, 17.762, 10.316], [0.0, 3.552, 10.316], [0.0, 10.657, 10.316], [0.0, 17.762, 10.316], [1.568, 0.0, 10.316], [1.568, 7.105, 10.316], [1.568, 14.209, 10.316], [5.182, 4.863, 10.316], [5.182, 11.968, 10.316], [5.182, 19.073, 10.316], [2.658, 5.794, 10.316], [2.658, 12.898, 10.316], [2.658, 20.003, 10.316], [5.182, 2.241, 10.316], [5.182, 9.346, 10.316], [5.182, 16.451, 10.316], [2.658, 1.311, 10.316], [2.658, 8.416, 10.316], [2.658, 15.52, 10.316], [1.093, 3.548, 11.653], [1.094, 10.644, 11.645], [1.094, 17.761, 11.643], [0.478, 0.015, 11.65], [0.474, 7.111, 11.651], [0.468, 14.212, 11.64], [3.616, 3.55, 12.632], [3.614, 10.608, 12.6], [3.611, 17.764, 12.587], [4.233, 21.363, 12.628], [4.23, 7.116, 12.638], [4.206, 14.213, 12.559], [1.55, 3.545, 13.866], [1.531, 10.676, 13.833], [1.544, 17.767, 13.84], [6.309, 21.3, 13.854], [6.31, 7.129, 13.857], [6.263, 14.209, 13.833], [3.168, 21.298, 13.956], [3.164, 7.114, 13.967], [3.111, 14.219, 13.86], [4.697, 3.564, 13.949], [4.669, 10.676, 13.935], [4.694, 17.753, 13.896], [2.065, 1.309, 14.034], [2.062, 8.428, 13.911], [2.016, 15.532, 13.86], [5.789, 2.24, 13.912], [5.787, 9.361, 14.015], [5.792, 16.446, 13.877], [2.067, 5.801, 13.914], [2.007, 12.909, 13.865], [2.049, 20.005, 13.844], [5.798, 4.874, 13.897], [5.779, 11.976, 13.835], [5.804, 19.064, 13.886], [4.322, -0.142, 15.243], [4.354, 7.109, 15.258], [4.28, 14.221, 15.131], [3.519, 3.61, 15.247], [3.498, 10.8, 15.191], [3.52, 17.723, 15.18], [4.896, 11.957, 16.968], [2.357, 10.799, 16.922], [6.265, 9.582, 16.925], [5.932, 15.504, 16.963], [3.43, 14.344, 16.974], [7.274, 13.167, 16.94], [4.559, 17.879, 16.958], [2.032, 16.718, 16.941], [5.603, 21.416, 16.915], [3.067, 20.274, 16.954], [6.956, 19.06, 16.941], [4.192, 23.8, 16.95], [7.956, 22.646, 16.92], [5.249, 27.352, 16.936], [2.717, 26.17, 16.942], [6.611, 24.976, 16.953], [3.782, 29.72, 16.953], [7.622, 28.553, 16.952], [6.821, 11.342, 18.729], [4.351, 10.169, 18.751], [1.918, 9.001, 18.758], [7.846, 14.93, 18.74], [5.41, 13.718, 18.763], [2.953, 12.558, 18.78], [6.396, 17.3, 18.745], [3.985, 16.109, 18.788], [7.42, 20.878, 18.73], [5.01, 19.656, 18.776], [2.558, 18.509, 18.751], [6.028, 23.215, 18.748], [3.6, 22.053, 18.761], [7.098, 26.773, 18.715], [4.673, 25.597, 18.773], [2.216, 24.396, 18.781], [5.73, 29.14, 18.783], [3.27, 27.933, 18.768], [4.848, 11.966, 20.634], [2.409, 10.782, 20.634], [6.242, 9.598, 20.634], [5.893, 15.519, 20.634], [3.454, 14.335, 20.634], [7.287, 13.15, 20.634], [4.5, 17.887, 20.634], [2.06, 16.703, 20.634], [5.545, 21.439, 20.634], [3.106, 20.255, 20.634], [6.938, 19.071, 20.634], [4.151, 23.807, 20.634], [7.984, 22.623, 20.634], [5.196, 27.36, 20.634], [2.757, 26.176, 20.634], [6.59, 24.992, 20.634], [3.803, 29.728, 20.634], [7.635, 28.544, 20.634], [6.764, 11.374, 22.528], [4.325, 10.19, 22.528], [1.886, 9.006, 22.528], [7.81, 14.927, 22.528], [5.371, 13.742, 22.528], [2.932, 12.558, 22.528], [6.416, 17.295, 22.528], [3.977, 16.111, 22.528], [7.461, 20.847, 22.528], [5.022, 19.663, 22.528], [2.583, 18.479, 22.528], [6.067, 23.215, 22.528], [3.628, 22.031, 22.528], [7.113, 26.768, 22.528], [4.674, 25.584, 22.528], [2.235, 24.4, 22.528], [5.719, 29.136, 22.528], [3.28, 27.952, 22.528]]}, "structure_relaxed_by_DFT": {"cell_angstrom": [[6.272, 0.0, 0.0], [0.0, 21.314, 0.0], [0.0, 0.0, 28.028]], "elements": ["O", "O", "O", "O", "O", "O", "Y", "Y", "Y", "Y", "Y", "Y", "V", "V", "V", "O", "O", "O", "V", "V", "V", "O", "O", "O", "O", "O", "O", "O", "O", "O", "O", "O", "O", "O", "O", "O", "O", "O", "O", "O", "O", "O", "Y", "Y", "Y", "Y", "Y", "Y", "V", "V", "V", "V", "V", "V", "O", "O", "O", "O", "O", "O", "O", "O", "O", "O", "O", "O", "O", "O", "O", "O", "O", "O", "O", "O", "O", "O", "O", "O", "Y", "Y", "Y", "Y", "Y", "Y", "V", "V", "V", "V", "V", "V", "O", "O", "O", "O", "O", "O", "O", "O", "O", "O", "O", "O", "O", "O", "O", "O", "O", "O", "Rh", "Rh", "Rh", "Rh", "Rh", "Rh", "Rh", "Rh", "Rh", "Rh", "Rh", "Rh", "Rh", "Rh", "Rh", "Rh", "Rh", "Rh", "Rh", "Rh", "Rh", "Rh", "Rh", "Rh", "Rh", "Rh", "Rh", "Rh", "Rh", "Rh", "Rh", "Rh", "Rh", "Rh", "Rh", "Rh", "Rh", "Rh", "Rh", "Rh", "Rh", "Rh", "Rh", "Rh", "Rh", "Rh", "Rh", "Rh", "Rh", "Rh", "Rh", "Rh", "Rh", "Rh", "Rh", "Rh", "Rh", "Rh", "Rh", "Rh", "Rh", "Rh", "Rh", "Rh", "Rh", "Rh", "Rh", "Rh", "Rh", "Rh", "Rh", "Rh"], "positions_angstrom": [[4.305, 0.005, 5.5], [4.305, 7.109, 5.5], [4.305, 14.214, 5.5], [3.535, 3.553, 5.5], [3.535, 10.658, 5.5], [3.535, 17.762, 5.5], [1.607, 3.552, 6.821], [1.607, 10.657, 6.821], [1.607, 17.761, 6.821], [6.233, 0.001, 6.82], [6.233, 7.105, 6.82], [6.233, 14.21, 6.82], [3.151, 0.001, 6.69], [3.151, 7.105, 6.69], [3.151, 14.21, 6.69], [2.008, 5.805, 6.63], [2.008, 12.909, 6.63], [2.008, 20.014, 6.63], [4.69, 3.554, 6.689], [4.69, 10.659, 6.689], [4.69, 17.763, 6.689], [2.007, 1.301, 6.636], [2.007, 8.405, 6.636], [2.007, 15.51, 6.636], [5.834, 2.254, 6.631], [5.834, 9.358, 6.631], [5.834, 16.463, 6.631], [5.833, 4.854, 6.63], [5.833, 11.959, 6.63], [5.833, 19.064, 6.63], [4.208, 21.311, 8.069], [4.208, 7.101, 8.069], [4.208, 14.206, 8.069], [3.634, 3.553, 8.068], [3.634, 10.658, 8.068], [3.634, 17.763, 8.068], [0.472, 21.313, 9.008], [0.472, 7.104, 9.008], [0.472, 14.209, 9.008], [1.096, 3.552, 9.008], [1.096, 10.657, 9.008], [1.096, 17.762, 9.008], [4.704, 0.0, 10.316], [4.704, 7.105, 10.316], [4.704, 14.209, 10.316], [3.136, 3.552, 10.316], [3.136, 10.657, 10.316], [3.136, 17.762, 10.316], [0.0, 3.552, 10.316], [0.0, 10.657, 10.316], [0.0, 17.762, 10.316], [1.568, 0.0, 10.316], [1.568, 7.105, 10.316], [1.568, 14.209, 10.316], [5.182, 4.863, 10.316], [5.182, 11.968, 10.316], [5.182, 19.073, 10.316], [2.658, 5.794, 10.316], [2.658, 12.898, 10.316], [2.658, 20.003, 10.316], [5.182, 2.241, 10.316], [5.182, 9.346, 10.316], [5.182, 16.451, 10.316], [2.658, 1.311, 10.316], [2.658, 8.416, 10.316], [2.658, 15.52, 10.316], [1.099, 3.551, 11.623], [1.103, 10.624, 11.62], [1.099, 17.76, 11.61], [0.469, 0.027, 11.623], [0.472, 7.113, 11.624], [0.464, 14.214, 11.606], [3.594, 3.494, 12.603], [3.648, 10.568, 12.595], [3.582, 17.805, 12.595], [4.195, 21.403, 12.608], [4.26, 7.186, 12.602], [4.236, 14.229, 12.523], [1.55, 3.559, 13.854], [1.605, 10.71, 13.823], [1.511, 17.776, 13.812], [6.249, 21.287, 13.826], [6.313, 7.146, 13.853], [6.313, 14.216, 13.806], [3.11, 21.274, 13.943], [3.154, 7.152, 13.915], [3.141, 14.258, 13.833], [4.712, 3.548, 13.91], [4.75, 10.74, 13.906], [4.67, 17.727, 13.928], [2.034, 1.3, 14.201], [2.044, 8.458, 13.789], [2.018, 15.54, 13.734], [5.82, 2.236, 13.79], [5.841, 9.414, 14.189], [5.776, 16.446, 13.791], [2.076, 5.832, 13.814], [2.063, 12.934, 13.781], [1.983, 20.011, 13.705], [5.787, 4.87, 13.81], [5.869, 11.992, 13.628], [5.767, 19.049, 13.846], [4.322, -0.263, 15.195], [4.395, 7.11, 15.188], [4.402, 14.282, 15.064], [3.477, 3.678, 15.186], [3.597, 11.052, 15.172], [3.372, 17.532, 15.169], [4.894, 11.941, 16.743], [2.321, 10.763, 16.773], [6.249, 9.559, 16.708], [5.923, 15.499, 16.782], [3.368, 14.328, 16.793], [7.26, 13.148, 16.804], [4.615, 17.902, 16.753], [2.023, 16.713, 16.738], [5.628, 21.446, 16.777], [3.058, 20.261, 16.751], [6.964, 19.073, 16.808], [4.229, 23.799, 16.751], [7.97, 22.644, 16.702], [5.263, 27.318, 16.774], [2.685, 26.197, 16.765], [6.609, 24.985, 16.808], [3.728, 29.711, 16.762], [7.614, 28.528, 16.807], [6.771, 11.331, 18.582], [4.342, 10.157, 18.588], [1.903, 8.993, 18.595], [7.824, 14.94, 18.584], [5.385, 13.703, 18.589], [2.936, 12.555, 18.619], [6.42, 17.281, 18.584], [3.985, 16.103, 18.618], [7.461, 20.872, 18.588], [5.017, 19.649, 18.614], [2.582, 18.504, 18.592], [6.046, 23.212, 18.594], [3.614, 22.052, 18.594], [7.108, 26.763, 18.593], [4.67, 25.589, 18.619], [2.224, 24.379, 18.603], [5.726, 29.14, 18.609], [3.279, 27.925, 18.617], [4.848, 11.96, 20.462], [2.408, 10.776, 20.462], [6.241, 9.592, 20.462], [5.893, 15.512, 20.462], [3.454, 14.328, 20.462], [7.287, 13.144, 20.462], [4.499, 17.88, 20.462], [2.06, 16.696, 20.462], [5.544, 21.433, 20.462], [3.105, 20.249, 20.462], [6.938, 19.065, 20.462], [4.151, 23.801, 20.462], [7.983, 22.617, 20.462], [5.196, 27.353, 20.462], [2.757, 26.169, 20.462], [6.59, 24.985, 20.462], [3.802, 29.722, 20.462], [7.635, 28.537, 20.462], [6.764, 11.368, 22.356], [4.325, 10.184, 22.356], [1.886, 9.0, 22.356], [7.809, 14.92, 22.356], [5.37, 13.736, 22.356], [2.931, 12.552, 22.356], [6.416, 17.288, 22.356], [3.976, 16.104, 22.356], [7.461, 20.841, 22.356], [5.022, 19.657, 22.356], [2.583, 18.472, 22.356], [6.067, 23.209, 22.356], [3.628, 22.025, 22.356], [7.112, 26.761, 22.356], [4.673, 25.577, 22.356], [2.234, 24.393, 22.356], [5.719, 29.13, 22.356], [3.28, 27.945, 22.356]]}, "run_times": ["search of a film's placings with PET-MAD (180 atoms): 179 s on 16 vCPUs (AMD EPYC).", "r²SCAN+rVV10 relaxation of a slab, 5 runs (72 to 180 atoms): 47 to 783 s each on 16 vCPUs (AMD EPYC, Intel Xeon).", "r²SCAN+rVV10 levels of a slab (180 atoms): 149 s on 16 vCPUs (Intel Xeon)."]}